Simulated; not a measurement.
{"formula": "Sc2CoNiAl4", "space_group": "Amm2", "property": "optical response and colour of a metal", "method": {"name": "r²SCAN", "program": "dft", "known_error": "In our tests on 21 metals, its reflectance near 633 nm missed the measured one by 4 percentage points in the median, but by 19 to 28 in copper, TiN and AuAl₂, and in an earlier test by 38 in VN."}, "notes": ["The spectrum is that of independent particles, without local fields or spin–orbit coupling. The free electrons' damping isn't calculated, but taken as 0.1 eV. The transitions between bands are smeared by 0.1 eV, and their lifetimes, which would smooth peaks and dips, are left out.", "A reflectance is a flat surface's at normal incidence, and the colour is that of its mirror reflection in daylight. They and ε are means over polarisations. The film is free-standing and has that mean ε, and the sunlight is AM1.5G. The sphere is far smaller than the wavelength, and a value for a range is a mean over photon energy.", "The lowest plasmon is taken as the first energy at which ε₁ rises through zero with an ε₂ under 2, or under 5 if that zero is sharp. The strongest peak of energy loss can lie far higher. Over 8 eV ε₁ often grazes zero, so the plasmon can be many eV wide, and another zero could have counted. Its energy hasn't been tested against measurement.", "The remaining notes are on the crystal's structure and ground state.", "r²SCAN puts the magnetic metals Cr, Fe and Co too low in energy beside many of their compounds, so one that has been made can seem unstable, most of all where that element is among its competing phases."], "structure": {"cell": {"a": 6.733, "b": 3.969, "c": 9.426}, "sites": [["Sc", "2a", 0, 0, 0], ["Sc", "2b", 0.5, 0, 0.1298], ["Co", "2a", 0, 0, 0.2746], ["Ni", "2b", 0.5, 0, 0.8524], ["Al", "4c", 0.1965, 0, 0.7144], ["Al", "4c", 0.3015, 0, 0.414]], "relaxed_in": "r²SCAN", "starting_structure": "a calculated one from the Open Quantum Materials Database"}, "values": {"unscreened_plasma_energy_of_free_electrons_eV": 3.91, "least_unscreened_plasma_energy_over_polarisations_eV": 3.24, "polarisation_of_plasmon_and_onset": "along b", "lowest_plasmon_eV": 15.88, "interband_onset_eV": null, "reflectance_percent": {"450 nm": 53, "550 nm": 54, "633 nm": 55, "650 nm": 55}, "permittivity_at_633_nm": {"ε1": -0.84, "ε2": 20}, "interband_ε2": {"0.5 eV": 47, "0.75 eV": 35, "1 eV": 23, "1.25 eV": 27, "1.5 eV": 28, "2 eV": 20, "3 eV": 11, "5 eV": 9.8}, "plasmonic_quality_−ε1/ε2_at_633_nm": 0.04, "colour_CIELAB": {"L*": 78, "a*": 1, "b*": 1, "C*": 1}, "sunlight_absorbed_by_an_opaque_piece_percent": 43, "daylight_through_a_10_nm_film_percent": 24, "width_of_hyperbolic_range_eV": 0.0, "absorption_of_a_small_sphere_in_water_um2_per_um3": {"400 to 700 nm": 18, "700 to 1350 nm": 5.3}, "mean_interband_ε2_from_800_to_2500_nm": 30}, "ground_state": {"method": "r²SCAN", "program": "dft", "energy_above_hull_meV_per_atom": 12, "magnetic_order": "none"}, "notes_on_the_results": {"notes": ["The free electrons' plasma energy is 3.91 eV (3.2 along a, 4.5 along b and 3.8 along c). The plasmon is given for light polarised along b, where the crystal conducts best. That polarisation's ε₁ first rises through zero at 2.89 eV, but with an ε₂ of 8.1 that is too damped to count as a plasmon. The lowest zero that is sharp, or has little loss, is the plasmon at 15.88 eV.", "For light polarised along b, the ε₂ of the transitions between bands is already over 1 at 0.3 eV, the lowest energy that is looked at, so no onset is given. A clear window, in which it stays under 1 just above the plasmon, is looked for only where the plasmon lies under 5 eV.", "At 633 nm, by axis, ε is 1.3 + 21i along a, −3.3 + 16i along b and −0.45 + 22i along c.", "The absorption of a small sphere of it in water has no strong, clear peak between 0.5 and 5 eV, but rises to 50 μm² per μm³ by 5 eV. The sphere's plasmon needs ε₁ near −3.5 and a small ε₂.", "From 3.81 eV to 5.19 eV, ε₁ is negative for one polarisation and positive for another, and that is the widest of several such stretches. But to count as hyperbolic it has to be larger in size than ε₂ in both, and no such range is 0.05 eV wide. Within that stretch it comes nearest at 4.73 eV, where ε is −2.2 + 11i along a, 0.33 + 12i along b and 1.7 + 8.3i along c."]}, "run_times": {"this_property": ["r²SCAN single point with independent-particle optics (8 atoms, 540 k-points, 59 empty bands, k·p interpolation between the k-points): 20 min on 4 vCPUs (AMD EPYC)."]}}